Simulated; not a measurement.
{"formula": "BN", "space_group": "P6_3mc", "property": "point defect", "of": {"defect": "interstitial N"}, "method": {"name": "DD-RSH-CAM supercell at one k-point, with the atoms held where r²SCAN left them after a search in PBEsol, and corrected for its size", "program": "VASP 6.6.1, with our DFT code for the band gap and the permittivities, and pydefect 0.10.1 for the correction"}, "notes": ["Charges from +1 to −3 were calculated, in a supercell of 128 atoms whose images lie 9.8 Å apart. There, at one mean-value k-point, away from Γ, VASP relaxed 18 defect structures with PBEsol, and then, with r²SCAN, the best at each charge that the defect held. A relaxation stops, often at its first step in the second functional, once it is predicted to gain under 4 meV more in the first or 8 meV in the second, and that gain is counted. One that runs out of steps may have up to 50 meV left. The size correction (after Kumagai and Oba) uses a static permittivity of 6.7 to 7.2 by axis.", "Each charge's spin was chosen at a k-point that splits degenerate levels, and in PBEsol unless another came close there, so a higher one may be the true one. Only the nearest neighbours are listed, so longer bonds may be left out.", "The remaining notes are on the crystal's structure and ground state.", "The gap in r²SCAN is typically 20 to 30% too narrow, by our tests."], "structure": {"cell": {"a": 2.544, "c": 4.208}, "sites": [["B", "2b", "1/3", "2/3", 0], ["N", "2b", "1/3", "2/3", 0.3746]], "relaxed_in": "r²SCAN", "starting_structure": "a calculated one from the Materials Project"}, "values": {"host_band_gap_eV": 7.37, "stable_charges": [1, 0, -1], "transition_levels": [{"charges": "+1/0", "above_valence_band_eV": 1.8, "below_conduction_band_eV": 5.57}, {"charges": "0/-1", "above_valence_band_eV": 3.37, "below_conduction_band_eV": 4.0}]}, "ground_state": {"method": "r²SCAN", "program": "our DFT code", "energy_above_hull_meV_per_atom": 78, "magnetic_order": "none"}, "notes_on_the_results": {"notes": ["VASP then ran DD-RSH-CAM on three of the defect's structures and on the perfect cell, with the atoms held. Those are the states that were stable in r²SCAN or might become so, and the hybrid hasn't tested any other charge. The valence-band top is the perfect cell's highest level, moved by r²SCAN's step from its k-point to the true top, and the gap of 7.4 eV is DD-RSH-CAM's by our DFT code. DD-RSH-CAM's share of exact exchange falls from 100% at short range to 22% at long range, which is the inverse of the crystal's electronic permittivity, and is half way between at 0.3 Å.", "As the Fermi level rises through the gap, the defect's charge goes from +1 to 0, then −1. (+1/0) lies 1.80 eV above the valence-band top and 5.57 eV below the conduction-band bottom. (0/−1) lies 3.37 eV above the valence-band top and 4.00 eV below the conduction-band bottom.", "Counting from the valence-band top, the study from r²SCAN's energies, in HSE06's gap of 6.5 eV, has (+1/0) at 1.47 eV; (0/−1) at 3.00 eV. That puts (+1/0) 5.06 eV and (0/−1) 3.53 eV below HSE06's conduction-band bottom.", "At a charge of −1, it has 1 N at 1.31 Å and 2 B at 1.40 Å. At a charge of 0, with one unpaired electron and 59% of the atoms' spin on one N, it has 1 N at 1.27 Å and 2 B at 1.45 Å. At a charge of +1, with two unpaired electrons and 73% of the atoms' spin on two N, it has 1 N at 1.24 Å and 2 B at 1.48 Å.", "The remaining notes are on the crystal's structure and ground state.", "The crystal lies 78 meV per atom above another structure of this formula, a measured one (COD 9008997) in space group P6_3/mmc, whose strongest bonds, judged by their lengths, form layers."], "on_the_method": {"known_error": "This sort of defect wasn't checked systematically, but donors' levels deeper than 0.1 eV were 0.4 eV from measured ones on average, and anion vacancies' 0.2 eV."}}, "run_times": {"this_property": ["Our DFT code, r²SCAN DFPT permittivity and Born charges with their ground state (4 atoms, 486 k-points, further k-points of its own for the field's response): 8 s on 4 vCPUs (AMD EPYC).", "Our DFT code, RPA@r²SCAN dielectric matrix at one q-point with its ground state (4 atoms, 18 k-points, 212 empty bands, 150 eV screening cutoff): 2 s on 4 vCPUs (AMD EPYC).", "Our DFT code, DD-RSH-CAM single point (4 atoms, 320 k-points): 5 s on 16 vCPUs (AMD EPYC).", "Our DFT code, DD-RSH-CAM's screened stand-in single point with band energies, 2 runs (4 atoms, 320 k-points, bands at 1 k-point): 6 to 7 s each on 16 vCPUs (AMD EPYC).", "Our DFT code, r²SCAN single point (4 atoms, 486 k-points): 4 s on 4 vCPUs (AMD EPYC).", "Our DFT code, HSE06 single point with band energies, 2 runs (4 atoms, 320 k-points, bands at 1 k-point): 5 to 6 s each on 16 vCPUs (AMD EPYC).", "Our DFT code, r²SCAN single point with band energies (4 atoms, 1,008 k-points, bands at 4 k-points): 5 s on 4 vCPUs (AMD EPYC).", "Our DFT code, r²SCAN DFPT Γ-point phonons, permittivity and Born charges with their ground state (4 atoms, 486 k-points, further k-points of its own for the field's response): 9 s on 4 vCPUs (AMD EPYC).", "pydefect, finite-size charge corrections, 22 runs: 2 to 4 s each on 4 vCPUs (AMD EPYC), summing to 51 s.", "Its runs, timed or not, include those on the perfect crystal, and the semilocal search for the defect's structures."]}}